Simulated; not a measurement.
{"reaction": "ZrMe3 → ZrMe2 + Me", "what": "Loss of Me from trimethylzirconium as a radical, in the gas", "ligands": {"Me": "methyl"}, "about": "Each species is calculated as one uncharged molecule in vacuum, in its lowest form found, whatever its form in a real solid, liquid or vapour. Molecules are chosen to fill series, and some have never been made.", "series": ["Loss of Me from MMe3 as a radical, in the gas", "Loss of X from ZrX3 as a radical, in the gas", "Loss of Me from ZrMeₙ as a radical, in the gas"], "method": {"program": "The DFT code, in Gaussian basis sets, with all electrons and scalar relativity (X2C).", "structures": "Shapes, conformers and spins were searched with the learned potential OrbMol-v2. The lowest few of each spin were then relaxed in PBE0-D3(BJ), which also gave the harmonic vibrations. That used x2c-TZVPPall on C and H, and the energies' basis on other atoms.", "energies": "Single points on those structures, each with a search for lower electronic states, in x2c-TZVPPall (quadruple zeta from K on) with added diffuse functions, and with no counterpoise correction. Open shells are unrestricted, and so is a singlet where that lowers it. Each species has the spin that is lowest in ωB97M-V, which is the main method. ωB97M(2) is a double hybrid. Its second-order term can fail badly for a partly filled d shell, above all in the first row.", "CCSD(T)": "On restricted Hartree–Fock orbitals, in x2c-TZVPPall, plus MP2's change on going to x2c-QZVPPall with added diffuse functions. Hf to Hg instead have cc-pwCVTZ-PP and cc-pwCVQZ-PP, with core potentials. The valence is correlated, with any shells just under it, and the rest is frozen. It isn't extrapolated to a complete basis.", "thermal_terms": "An ideal gas at 1 bar, of rigid rotors with PBE0-D3(BJ)'s unscaled harmonic vibrations. The entropy of modes under about 100 cm⁻¹ is damped by Grimme's formula. Only one conformer counts, so entropies and free energies of floppy molecules are rough. All the methods share these terms, and the spin–orbit shift.", "charges_and_bond_orders": "Intrinsic charges and spin populations come from the DFT code's own form of intrinsic atomic orbitals, and bond orders are Wiberg–Mayer indices in similar orbitals.", "spin_orbit_coupling": "Its shift is that of self-consistent two-component PBE0, in a triple-zeta basis with spin–orbit core potentials on heavy atoms. A light degenerate radical has its first-order lowering instead, and a free F, Cl or Br atom has its hydride's shift plus that lowering (an atom's from the DFT code's built-in PBE atom)."}, "check_against_measurements": "This reaction counts as unchecked, as the check had too few cases like it. On 30 measured transition metals' bond enthalpies (nearly all to F, Cl or methyl, and none of them to Zr or Hf), ωB97M-V is off by a mean of 18 kJ/mol (4.8%), and passes the marks that were set beforehand.", "check_of_the_search": "Of 139 random reactions that were searched again, with 2.5 times the effort and other random starts, 0 of 263 species and 2 of 32 saddles came out over 4 kJ/mol lower. The largest fall in a barrier was 41 kJ/mol (13%). The reaction enthalpies moved by a mean of 0.1 kJ/mol (0.04%). That leaves out 1 whose repeat hadn't ended.", "doubts": ["Some of these results are doubtful; see the notes after them."], "products_less_reactants": {"enthalpy_at_298_K_kJ_per_mol": {"ωB97M-V": 313.3, "PBE0-D3(BJ)": 310.2, "r²SCAN-D4": 298.4, "ωB97M(2)": 318.1, "CCSD(T)": 309.7}, "agreement": "The 5 values agree on its sign. They span 20 kJ/mol, or 6% of ωB97M-V's.", "its_parts_kJ_per_mol": {"ωB97M-V electronic energy": 322.3, "spin–orbit shift": -0.4, "PBE0-D3(BJ) zero-point energy": -11.4, "heating to 298 K": 2.8}, "PBE0-D3(BJ)_entropy_at_298_K_J_per_mol_K": 134, "ωB97M-V_Gibbs_energy_at_1_bar_kJ_per_mol": {"298 K": 273, "500 K": 245, "700 K": 217}, "D3(BJ)_dispersion's_part_of_PBE0's_value_kJ_per_mol": 5.6}, "the_broken_bond_in_PBE0-D3(BJ)": {"ligand": "Me", "distances_Å": {"Zr–C": 2.205}, "bond_order": 0.91, "relaxed_force_constant_N_per_m": 177, "ligand's_intrinsic_charge_e": -0.38, "ligand's_Bader_charge_e": -0.58, "electronic_energy_to_part_the_unrelaxed_fragments_kJ_per_mol": 359, "their_relaxation_afterwards_kJ_per_mol": {"the rest": -2, "the ligand": -37}}, "ceilings_on_the_rate": {"method": "A rough ceiling, as no path was searched: the equilibrium constant, times the rate at which the two products would rejoin if every collision of hard spheres 5 Å across did so, and at most kT/h. A barrier to rejoining, a change of spin or the need to line up makes the real rate lower, perhaps by powers of ten. It's the forward rate alone, in the high-pressure limit, so a small molecule at a reactor's pressure can be far slower, and a surface far faster. The rates aren't checked against measurements, and an error of 10 kJ/mol changes one 8-fold at 300 °C. The methods share their entropies, whose error can be tenfold too, and isn't in the spread.", "200 °C": {"log10_of_the_rate_per_s": {"ωB97M-V": -17.4, "PBE0-D3(BJ)": -17.1, "r²SCAN-D4": -15.8, "ωB97M(2)": -18.0, "CCSD(T)": -17.1}, "spread_across_methods_in_powers_of_ten": 2.2, "in_ωB97M-V": {"set_by": "the products' parting", "ΔH_kJ_per_mol": 312, "log10_of_the_prefactor_of_exp(−ΔH/RT)_per_s": 17.0}}, "300 °C": {"log10_of_the_rate_per_s": {"ωB97M-V": -11.4, "PBE0-D3(BJ)": -11.1, "r²SCAN-D4": -10.1, "ωB97M(2)": -11.9, "CCSD(T)": -11.1}, "spread_across_methods_in_powers_of_ten": 1.8, "in_ωB97M-V": {"set_by": "the products' parting", "ΔH_kJ_per_mol": 311, "log10_of_the_prefactor_of_exp(−ΔH/RT)_per_s": 16.9}}, "400 °C": {"log10_of_the_rate_per_s": {"ωB97M-V": -7.2, "PBE0-D3(BJ)": -7.0, "r²SCAN-D4": -6.1, "ωB97M(2)": -7.6, "CCSD(T)": -6.9}, "spread_across_methods_in_powers_of_ten": 1.5, "in_ωB97M-V": {"set_by": "the products' parting", "ΔH_kJ_per_mol": 310, "log10_of_the_prefactor_of_exp(−ΔH/RT)_per_s": 16.9}}}, "species": [{"species": "ZrMe3", "name": "trimethylzirconium", "formula": "C3H9Zr", "spin": "doublet", "⟨S²⟩_in_ωB97M-V": 0.751, "starts_relaxed": {"by the learned potential": 16, "by DFT, until clearly higher": 1}, "in_PBE0-D3(BJ)": {"bonds_to_the_centre": [{"ligand": "Me", "count": 3, "distances_Å": {"Zr–C": 2.205}, "bond_order": 0.91, "relaxed_force_constant_N_per_m": 177, "ligand's_intrinsic_charge_e": -0.38}], "angles_degrees": {"C–Zr–C": [115]}, "centre's_charge_e": {"intrinsic": 1.16, "Bader": 1.72}, "centre's_intrinsic_spin_population": 1.03, "dipole_moment_D": 0.62, "highest_filled_level_eV": -4.73, "orbital_gap_eV": 3.38, "zero_point_energy_kJ_per_mol": 262.6, "entropy_at_298_K_J_per_mol_K": 388, "strongest_harmonic_infrared_bands_[cm⁻¹,km/mol]": [[449, 32], [518, 17], [542, 154], [1144, 77], [3107, 20]], "atoms_Å": "Zr 0.000 0.000 0.000; C -1.832 -0.740 0.977; H -1.732 -1.747 1.394; H -2.604 -0.783 0.191; H -2.206 -0.078 1.767; C 0.633 2.019 0.619; H 0.038 2.431 1.441; H 0.482 2.673 -0.256; H 1.690 2.082 0.897; C 1.629 -1.477 -0.163; H 1.421 -2.418 0.357; H 1.730 -1.708 -1.237; H 2.597 -1.101 0.184"}}, {"species": "ZrMe2", "name": "dimethylzirconium", "formula": "C2H6Zr", "spin": "singlet", "⟨S²⟩_in_ωB97M-V": 0.661, "spins_tried": ["singlet", "triplet"], "electronic_energies_of_other_low_spins_over_this_one_kJ_per_mol": {"triplet": {"ωB97M-V": 0.9, "PBE0-D3(BJ)": -8.1, "r²SCAN-D4": -7.7, "ωB97M(2)": -5.2}}, "starts_relaxed": {"by the learned potential": 34, "by DFT, until clearly higher": 2}, "in_PBE0-D3(BJ)": {"bonds_to_the_centre": [{"ligand": "Me", "count": 2, "distances_Å": {"Zr–C": 2.177}, "bond_order": 0.95, "relaxed_force_constant_N_per_m": 174, "ligand's_intrinsic_charge_e": -0.36}], "angles_degrees": {"C–Zr–C": [120]}, "centre's_charge_e": {"intrinsic": 0.72, "Bader": 1.14}, "centre's_intrinsic_spin_population": 0.0, "dipole_moment_D": 0.64, "highest_filled_level_eV": -4.67, "orbital_gap_eV": 3.19, "zero_point_energy_kJ_per_mol": 173.1, "entropy_at_298_K_J_per_mol_K": 328, "strongest_harmonic_infrared_bands_[cm⁻¹,km/mol]": [[304, 8], [514, 61], [564, 31], [1134, 54], [1408, 14]], "atoms_Å": "Zr 0.000 0.000 0.000; C 0.819 0.639 -1.913; H 0.242 0.469 -2.824; H 1.014 1.720 -1.823; H 1.792 0.132 -2.019; C -1.942 -0.983 0.075; H -2.573 -0.377 0.746; H -1.779 -1.959 0.560; H -2.488 -1.148 -0.855"}}, {"species": "Me", "name": "methyl radical", "formula": "CH3", "smiles": "[CH3]", "spin": "doublet", "⟨S²⟩_in_ωB97M-V": 0.753}], "notes_on_the_results": {"doubts": ["In ωB97M-V, ZrMe2 is a mixture of spins (⟨S²⟩ is 0.66, against 0.00 for a pure singlet), and its energy isn't corrected for that.", "The methods disagree on the spin of ZrMe2: the triplet is lower in PBE0-D3(BJ) and r²SCAN-D4 and ωB97M(2). Every value is for the singlet."]}, "run_times": ["search over shapes, conformers and spins, with the learned potential OrbMol-v2, 3 runs (4 to 13 atoms): 14 to 44 s each on 4 vCPUs (AMD EPYC).", "PBE0-D3(BJ) relaxations and vibrations, in the DFT code, 3 runs (4 to 13 atoms): 14 to 479 s each on 4 vCPUs (AMD EPYC, Intel Xeon).", "single points in four functionals, with PBE0's charges and bond orders, in the DFT code, 4 runs (4 to 13 atoms): 15 to 223 s each on 4 vCPUs (AMD EPYC).", "PBE0 single points without and with spin–orbit coupling, in the DFT code, 3 runs (4 to 13 atoms): 3 to 106 s each on 4 vCPUs (AMD EPYC).", "CCSD(T) in a triple-zeta basis, and MP2 in a quadruple-zeta one, in the DFT code (13 atoms): 242 s on 16 vCPUs (AMD EPYC).", "CCSD(T) in a triple-zeta basis, and MP2 in a quadruple-zeta one, in the DFT code (9 atoms): 50 s on 8 vCPUs (AMD EPYC).", "CCSD(T) in a triple-zeta basis, and MP2 in a quadruple-zeta one, in the DFT code (4 atoms): 4 s on 4 vCPUs (AMD EPYC).", "PBE0-D3(BJ) single points of the two unrelaxed fragments, in the DFT code (9 atoms): 23 s on 4 vCPUs (AMD EPYC)."]}